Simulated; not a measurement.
{"formula": "YVO4", "space_group": "I4_1/a", "property": "phonon spectrum", "method": {"name": "harmonic phonons by finite displacements in r²SCAN", "program": "The DFT code for the forces and phonopy 4.13 for the interpolation, with our own scripts for the force constants and sums", "known_error": "In our tests of r²SCAN on insulators without moments, the highest optical frequency at Γ, without any longitudinal shift, was typically 1.3% from the measured one (91 crystals) and the entropy at 298 K 1.2% (62), with nine in ten within about 6 and 4%, but one soft polar mode was 30% too low."}, "notes": ["The force constants are from frozen waves at 10 distinct wavevectors, on a superlattice that is at least 14 Å across.", "The LO–TO splitting is from Born charges and ε∞ found by perturbation theory with r²SCAN.", "The optical frequencies at Γ are without the shift of the longitudinal modes.", "The sums over the modes are given whether or not the crystal survives to each temperature, and leave out anharmonicity and thermal expansion.", "An instability between the calculated wavevectors could be missed, as could a weak one to a uniform strain.", "The Debye temperature is that of a Debye spectrum with the same mean frequency, and can lie far from the usual one, which rests on the sound waves.", "The dispersion's lines are in the reciprocal axes of the conventional cell, and run from Γ up to the wave that doubles the primitive cell. At ζ = 0 the longitudinal modes have their shift for that direction.", "Wavevectors q are in the reciprocal axes of the conventional cell.", "The remaining notes are on the crystal's structure and ground state.", "A real form can lie above another if it is made at high pressure or temperature. DFT can also misrank two forms, as r²SCAN puts rutile above anatase, and hcp Co above bcc.", "In our tests on thirteen oxides of pentavalent V, the gap in r²SCAN was from 13% narrower than the measured one to 30% wider, and more often wider."], "values": {"has_imaginary_modes": false, "highest_frequency_cm-1": 920, "optical_frequencies_at_gamma_cm-1": [152, 152, 167, 173, 173, 199, 204, 205, 205, 235, 235, 246, 275, 314, 321, 321, 348, 362, 362, 370, 422, 438, 438, 479, 496, 736, 749, 749, 760, 760, 821, 831, 847], "highest_longitudinal_frequency_at_gamma_cm-1": 920, "frequencies_at_zone_boundary_cm-1": {"q = (0, 0, 1)": [92, 92, 111, 111, 164, 164, 171, 171, 191, 191, 193, 193, 236, 236, 265, 265, 293, 293, 367, 367, 389, 389, 404, 404, 440, 440, 473, 473, 733, 733, 777, 777, 834, 834, 861, 861], "q = (1/2, 0, 1/2)": [105, 127, 130, 137, 148, 174, 182, 183, 200, 208, 218, 219, 236, 244, 254, 276, 286, 319, 324, 346, 378, 392, 393, 403, 435, 454, 457, 475, 729, 735, 762, 773, 810, 841, 845, 912], "q = (1/2, 1/2, 0)": [119, 119, 132, 132, 161, 161, 173, 173, 212, 212, 221, 221, 233, 233, 263, 263, 306, 306, 333, 333, 374, 374, 421, 421, 423, 423, 469, 469, 746, 746, 773, 773, 834, 834, 853, 853]}, "dispersion_cm-1": {"(ζ, 0, 0)": {"ζ = 0": [0, 0, 0, 152, 152, 167, 173, 196, 199, 204, 205, 205, 235, 246, 275, 296, 314, 321, 321, 348, 362, 370, 395, 422, 438, 438, 479, 496, 736, 749, 760, 760, 821, 831, 847, 920], "ζ = 1/2": [108, 114, 138, 143, 148, 168, 186, 187, 193, 200, 216, 232, 233, 245, 254, 279, 285, 305, 337, 348, 368, 397, 399, 408, 434, 446, 459, 472, 724, 738, 762, 778, 807, 841, 846, 912], "ζ = 1": [92, 92, 111, 111, 164, 164, 171, 171, 191, 191, 193, 193, 236, 236, 265, 265, 293, 293, 367, 367, 389, 389, 404, 404, 440, 440, 473, 473, 733, 733, 777, 777, 834, 834, 861, 861]}, "(ζ, ζ, 0)": {"ζ = 0": [0, 0, 0, 152, 152, 167, 173, 196, 199, 204, 205, 205, 235, 246, 275, 296, 314, 321, 321, 348, 362, 370, 395, 422, 438, 438, 479, 496, 736, 749, 760, 760, 821, 831, 847, 920], "ζ = 1/4": [78, 86, 143, 144, 158, 160, 180, 191, 194, 206, 214, 222, 252, 257, 260, 271, 282, 312, 334, 334, 360, 382, 409, 416, 422, 447, 455, 487, 746, 752, 759, 779, 793, 842, 844, 907], "ζ = 1/2": [119, 119, 132, 132, 161, 161, 173, 173, 212, 212, 221, 221, 233, 233, 263, 263, 306, 306, 333, 333, 374, 374, 421, 421, 423, 423, 469, 469, 746, 746, 773, 773, 834, 834, 853, 853]}, "(0, 0, ζ)": {"ζ = 0": [0, 0, 0, 152, 152, 167, 173, 173, 204, 205, 205, 222, 235, 235, 246, 314, 321, 321, 332, 348, 362, 362, 370, 422, 438, 438, 493, 496, 749, 749, 760, 760, 821, 831, 847, 881], "ζ = 1/2": [52, 52, 97, 137, 137, 172, 177, 177, 193, 193, 201, 203, 238, 238, 256, 294, 302, 302, 342, 370, 379, 379, 379, 414, 439, 439, 485, 485, 739, 739, 771, 771, 824, 842, 844, 876], "ζ = 1": [92, 92, 111, 111, 164, 164, 171, 171, 191, 191, 193, 193, 236, 236, 265, 265, 293, 293, 367, 367, 389, 389, 404, 404, 440, 440, 473, 473, 733, 733, 777, 777, 834, 834, 861, 861]}}, "density_of_states": {"bin_width_cm-1": 50, "percent_of_modes": [0, 2, 9, 14, 12, 9, 7, 8, 10, 6, 0, 0, 0, 0, 5, 7, 8, 2, 1]}, "mean_frequency_cm-1": 391, "mean_frequency_by_element_cm-1": {"Y": 175, "V": 406, "O": 441}, "debye_temperature_of_the_mean_frequency_K": 750, "widest_gap_cm-1": 225, "branch_groups": [{"branches": 28, "range_cm-1": [0, 496], "kinetic_energy_percent": {"O": 64, "Y": 21, "V": 14}}, {"branches": 8, "range_cm-1": [721, 920], "kinetic_energy_percent": {"O": 75, "V": 24}}], "zero_point_energy_meV_per_atom": 72.7, "vibrational_free_energy_meV_per_atom": {"50 K": 73, "100 K": 71, "200 K": 63, "298 K": 48, "600 K": -33, "1000 K": -195}, "vibrational_entropy_J_per_K_mol_atoms": {"50 K": 0.7, "100 K": 3.9, "200 K": 11.5, "298 K": 18.1, "600 K": 32.7, "1000 K": 44.7}, "isochoric_heat_capacity_J_per_K_mol_atoms": {"50 K": 2.1, "100 K": 7.4, "200 K": 14.6, "298 K": 18.4, "600 K": 22.7, "1000 K": 24.1}, "isochoric_specific_heat_at_298_K_J_per_g_K": 0.541, "mean_on_site_force_constant_N_per_m": {"Y": 190, "V": 725, "O": 234}, "rms_displacement_along_one_axis_at_298_K_Å": {"Y": 0.067, "V": 0.063, "O": 0.083}, "rms_displacement_along_one_axis_at_0_K_Å": {"Y": 0.035, "V": 0.037, "O": 0.057}, "rms_displacement_by_axis_at_298_K_Å": {"Y": {"c": 0.064, "perpendicular to c": 0.068}, "V": {"c": 0.07, "perpendicular to c": 0.059}, "O": {"c": 0.083, "perpendicular to c": 0.083}}}, "measured": ["The measured highest Raman-active phonon that isn't an LO mode is 828 cm⁻¹, in a phase made by pressure, at room temperature, by Raman scattering (Jayaraman et al., Journal of Physics and Chemistry of Solids, 1987).", "A measured frequency includes anharmonicity, which a harmonic one leaves out, and a mode that the measurement doesn't see can lie higher.", "Measured on YVO4 (I41/amd): heat capacity 104 J/(mol K) (single crystal, 300 K)."], "structure": {"origin_choice": 2, "cell": {"a": 5.028, "c": 11.203}, "sites": [["Y", "4a", 0, 0.25, 0.125], ["V", "4b", 0, 0.25, 0.625], ["O", "16f", 0.1446, 0.0034, 0.2946]], "relaxed_in": "r²SCAN", "starting_structure": "a calculated one from the Materials Project"}, "ground_state": {"method": "r²SCAN", "program": "dft", "energy_above_hull_meV_per_atom": 24, "magnetic_order": "none"}, "notes_on_the_results": {"notes": ["The zone's boundary is listed only where a wave doubles the cell. The softest mode there has 53% of its kinetic energy on Y, 24% on O and 24% on V, and moves the atoms mostly perpendicular to c. Y moves furthest.", "The remaining notes are on the crystal's structure and ground state.", "The crystal lies 24 meV per atom above another structure of this formula, a measured one (COD 9009764) in space group I4_1/amd."]}, "run_times": {"this_property": ["r²SCAN single point, 11 runs (12 atoms, 128 k-points): 7 to 15 s each on 4 vCPUs (AMD EPYC), summing to 2.4 min.", "r²SCAN single point, 87 runs: from 10 s (24 atoms, 64 k-points) to 78 s (48 atoms, 32 k-points) on 16 vCPUs, summing to 43 min.", "r²SCAN DFPT permittivity and Born charges with their ground state (12 atoms, 75 k-points, further k-points of its own for the field's response): 6 s on 16 vCPUs (AMD EPYC).", "phonopy, phonon spectrum and thermal properties from given force constants (12 atoms): 6 s on 4 vCPUs (AMD EPYC).", "phonopy, phonon density of states from given force constants (12 atoms): 4 s on 4 vCPUs (AMD EPYC).", "phonopy, phonon dispersion from given force constants (12 atoms): 2 s on 4 vCPUs (AMD EPYC).", "Together these used 12 vCPU-hours."]}}